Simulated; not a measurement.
{"subject": "A step of wet etching: the Si–O bond of Si(OSiH₃)F₂–OSiH₃, attacked in water by HF, with 2 further water molecules", "context": "The cluster is a free molecule that stands for one site of SiO₂, with no lattice to hold it. The etchant is met in dilute HF. Clusters and etchants are crossed systematically, so this needn't be a workable etch, and one step's rate isn't a film's etch rate.", "cluster_smiles": "F[Si:1](F)(O[SiH3])[O:2][SiH3]", "etchant_smiles": "[FH:3]", "numbered_atoms": "1 is the centre, 2 leaves it, and 3 or an atom like it attacks. Protons on N, O, S and halogens are free to move, so the names are of the starting forms.", "total_charge": 0, "method": {"search": "A learned potential (OrbMol-v2), with a correction for the solvent that we fitted to DFT, searched at random for the complexes, intermediates and saddles, with protons passing directly or by way of the other molecules. It kept only paths on which the named etchant breaks the named bond, though a water may bind the centre too, and which leave the cluster's other bonds whole. So an attack by another of the molecules, on another bond or on a capping group may be faster. Most of that search ran on a quicker network that we taught to copy the potential, which then refined the lowest. All structures are closed shells, so no path by way of radicals, or of the solid's own electrons and holes, was searched.", "structures_and_vibrations": "B3LYP-D4 in PySCF, in a C-PCM continuum of water with SMD's radii (but at least 2 Å for metals), then converged the lowest candidates, followed each saddle downhill to both its ends by relaxations in short steps, and gave the vibrations, by differences of its forces. Its basis is def2-SVP on H to F, and def2-TZVP on heavier atoms without the main groups' f functions, with diffuse functions on N, chalcogens and halogens. Every structure, vibration and energy here is from DFT or beyond. ", "energies": "Final energies are single points by PySCF, in the def2-TZVPD basis with density fitting, in SMD's continuum of water at 25 °C, with SMD18's radii for Br and I and at least 2 Å for each metal. Elements past Kr have def2's scalar-relativistic core potentials, and there is no other relativity, no spin–orbit coupling and no counterpoise correction. The second continuum is C-PCM, with 1.2 times the van der Waals radii (1.32 Å for H, and at least 2.4 Å for metals) and no surface tensions. The values in a vacuum are on the same structures. There most ions with two or more negative charges don't bind their last electrons, which only the basis holds in. CCSD(T) is a composite estimate of its basis limit in a vacuum, with ωB97M-V's solvation energy added: Hartree–Fock in quadruple zeta, MP2's correlation extrapolated from triple and quadruple zeta (both by PySCF), and Psi4's DLPNO-CCSD(T) less its local MP2 in triple zeta, with its normal cut-offs, but for a tight one on pairs and looser ones on triples. The bases are jun-cc-pV(n+d)Z for H, B to F and Al to Cl, cc-pwCVnZ for the d block, and aug-cc-pwCVnZ less its highest diffuse shell for the heavier p block, with core potentials from Cu on. The d block's outer cores and the heavier p block's d shells are correlated, and other cores are frozen. On 14 small reactions of ours, the local approximation was 0.014 eV (0.6% of their mean size) from canonical CCSD(T) on average, and at most 0.04 eV (3%), and bound every complex a little too weakly.", "charges_and_bond_orders": "Charges, Wiberg's bond orders (both in intrinsic atomic orbitals) and frontier levels are ωB97M-V's in SMD. Atoms are numbered by their lines in that point's own structure, and angles are in degrees.", "free_energies": "A free energy adds to each method's energy the zero-point and thermal terms of a rigid rotor and harmonic oscillator, with Grimme's free-rotor entropy for soft modes, at 1 mol/L. Each state is the lowest arrangement that was found for it, with no symmetry number or entropy of conformers, so values are for one bond. Changes of conformer and of hydrogen bonds, the moves of protons away from an intermediate's centre or within the reactants' and products' complexes, and a metal's uptake of water are all taken to be fast.", "barriers_and_rates": "The barrier is the largest rise in free energy along the path, from the separate reactants, their complex, or any intermediate that is reached before that rise's top. B3LYP-D4, with estimated thermal terms, judges which minima off the path are so reached. But where such a minimum seemed deep enough to raise the barrier, and its way in lay within about 30 kJ/mol of that top, ωB97M-V at 25 °C settles it for all methods. Every method's barrier is along the path that is lowest by ωB97M-V, which needn't be its own lowest. Rates are Eyring's, with no tunnelling or recrossing. The continuum is that of pure water at 25 °C at every temperature, which is a rough stand-in for a hot or concentrated bath, and its own entropy is counted in the energy. Bringing molecules together costs a gas's entropy here, so a barrier from the separate reactants probably grows too fast with temperature, by roughly 15 kJ/mol in 100 K, and these rates give no reliable activation energy."}, "known_errors": "These calculations missed their check against measurements, in every method. On 31 measured rates of molecules in water, ωB97M-V's barriers are 13 kJ/mol (17%) off on average, which is over a hundredfold in rate. It orders 49 of 53 clearly different pairs of molecules' rates rightly, but its differences are about as far off as the measured ones are large. Against 19 etch rates of Si, Ge and their compounds, each taken as one site's barrier, it's 27 kJ/mol (30%) off, and orders only 16 of 21 clear pairs rightly, so it doesn't predict selectivities. Its 22 activation energies are 30 kJ/mol (51%) too low on average. No molecule tested an oxidation, fluoride's attack on Si, or any bond of Si or Ge but Si–O, and nothing tested HfO₂, ZrO₂, a low-k film or any III–V compound but AlN. For Si–O bonds, ωB97M-V's barriers are 13 kJ/mol (19%) too high on average for four methylsiloxanes with H₃O⁺ and OH⁻, but 30 (30%) too low against six etch rates of silica. In our own tests, three new searches in place of the one, with an earlier and less thorough way of following them up, moved 102 barriers by 4 kJ/mol (6%) on average, 13 of them by over 10, and by at most 26. Converging and vibrating the structures again in a triple-zeta basis on every atom moved 21 smaller cases' barriers by 1.2 kJ/mol (1.4%) on average, and by at most 4. The forces leave out the grid's response. Adding it, on a finer grid, moved 34 structures' free energies by 0.3 kJ/mol on average (0.4% of a typical barrier), and by at most 3.", "separate_reactants": {"about": "The zero of every level is the cluster alone at 1 mol/L, and the etchant together with its waters at 1 mol/L, each in the continuum.", "cluster": {"centre": "Si2", "centre's_charge": 2.09, "centre's_neighbours": [{"atoms": "Si2–O6", "group": "O(Si), which leaves", "length_ang": 1.59, "bond_order": 0.78, "charge": -1.02, "hydrogen_bonds_accepted": 0}, {"atoms": "Si2–F1", "group": "F", "length_ang": 1.597, "bond_order": 0.64, "charge": -0.58, "hydrogen_bonds_accepted": 0, "angle_from_the_leaving_atom": 109}, {"atoms": "Si2–F3", "group": "F", "length_ang": 1.596, "bond_order": 0.64, "charge": -0.58, "hydrogen_bonds_accepted": 0, "angle_from_the_leaving_atom": 109}, {"atoms": "Si2–O4", "group": "O(Si)", "length_ang": 1.589, "bond_order": 0.78, "charge": -1.02, "hydrogen_bonds_accepted": 0, "angle_from_the_leaving_atom": 115}], "highest_filled_eV": -11.351, "lowest_empty_eV": 0.655, "imaginary_modes_counted_as_real_per_cm": ["36i"]}, "etchant_with_its_waters": {"molecules": "HF + 2 H₂O", "highest_filled_eV": -11.916}}, "mechanism": "associative: the centre takes a new group, and the bond breaks afterwards", "lowest_path_found": [{"point": "the reactants' complex", "molecules": "Si₃H₆O₂F₂ + HF + 2 H₂O", "free_energy_at_25_C_kJ_per_mol": {"ωB97M-V": 25.5, "PBE0-D3(BJ)": 29.5, "r²SCAN-D4": 21.9, "LC-ωPBE-D3(BJ)": 30.7, "CCSD(T)": 30.4, "ωB97M-V in C-PCM": 31.7}, "energy_without_thermal_terms_by_ωB97M-V_kJ_per_mol": -30.8, "centre": "Si2", "centre's_charge": 2.06, "centre's_neighbours": [{"atoms": "Si2–O6", "group": "O(Si), which leaves", "length_ang": 1.591, "bond_order": 0.78, "charge": -1.01, "hydrogen_bonds_accepted": 0}, {"atoms": "Si2–F1", "group": "F", "length_ang": 1.602, "bond_order": 0.63, "charge": -0.57, "hydrogen_bonds_accepted": 0, "angle_from_the_leaving_atom": 110}, {"atoms": "Si2–F3", "group": "F", "length_ang": 1.6, "bond_order": 0.64, "charge": -0.58, "hydrogen_bonds_accepted": 0, "angle_from_the_leaving_atom": 107}, {"atoms": "Si2–O4", "group": "O(Si)", "length_ang": 1.59, "bond_order": 0.78, "charge": -1.01, "hydrogen_bonds_accepted": 0, "angle_from_the_leaving_atom": 117}]}, {"point": "saddle 1", "what": "Between the two ends of its descents, Si2–F8 forms and H17 moves from F8 to O10.", "unstable_mode_per_cm": "216i", "that_mode_mostly_changes": ["Si2–F8", "F8–H17", "O10–H17"], "free_energy_at_25_C_kJ_per_mol": {"ωB97M-V": 40.4, "PBE0-D3(BJ)": 46.3, "r²SCAN-D4": 33.2, "LC-ωPBE-D3(BJ)": 46.5, "CCSD(T)": 54.8, "ωB97M-V in C-PCM": 53.8}, "energy_without_thermal_terms_by_ωB97M-V_kJ_per_mol": -23.0, "centre": "Si2", "centre's_charge": 2.02, "centre's_neighbours": [{"atoms": "Si2–O6", "group": "O(Si), which leaves", "length_ang": 1.612, "bond_order": 0.75, "charge": -1.01, "hydrogen_bonds_accepted": 0}, {"atoms": "Si2–F1", "group": "F", "length_ang": 1.631, "bond_order": 0.59, "charge": -0.61, "hydrogen_bonds_accepted": 0, "angle_from_the_leaving_atom": 100}, {"atoms": "Si2–F3", "group": "F", "length_ang": 1.612, "bond_order": 0.62, "charge": -0.57, "hydrogen_bonds_accepted": 0, "angle_from_the_leaving_atom": 116}, {"atoms": "Si2–O4", "group": "O(Si)", "length_ang": 1.613, "bond_order": 0.75, "charge": -1.01, "hydrogen_bonds_accepted": 0, "angle_from_the_leaving_atom": 121}, {"atoms": "Si2–F8", "group": "F", "length_ang": 2.231, "bond_order": 0.19, "charge": -0.59, "hydrogen_bonds_accepted": 1, "angle_from_the_leaving_atom": 81}], "other_changing_bonds": [{"atoms": "F8–H17", "length_ang": 1.244, "bond_order": 0.32}, {"atoms": "O10–H17", "length_ang": 1.119, "bond_order": 0.51}]}, {"point": "intermediate 1", "what": "an adduct", "molecules": "Si₃H₆O₂F₃⁻ + H₃O⁺ + H₂O", "free_energy_at_25_C_kJ_per_mol": {"ωB97M-V": 35.6, "PBE0-D3(BJ)": 40.3, "r²SCAN-D4": 26.8, "LC-ωPBE-D3(BJ)": 40.4, "CCSD(T)": 48.6, "ωB97M-V in C-PCM": 52.4}, "energy_without_thermal_terms_by_ωB97M-V_kJ_per_mol": -39.0, "centre": "Si2", "centre's_charge": 2.0, "centre's_neighbours": [{"atoms": "Si2–O6", "group": "O(Si), which leaves", "length_ang": 1.669, "bond_order": 0.66, "charge": -1.01, "hydrogen_bonds_accepted": 1}, {"atoms": "Si2–F1", "group": "F", "length_ang": 1.685, "bond_order": 0.52, "charge": -0.64, "hydrogen_bonds_accepted": 0, "angle_from_the_leaving_atom": 91}, {"atoms": "Si2–F3", "group": "F", "length_ang": 1.637, "bond_order": 0.61, "charge": -0.59, "hydrogen_bonds_accepted": 0, "angle_from_the_leaving_atom": 121}, {"atoms": "Si2–O4", "group": "O(Si)", "length_ang": 1.686, "bond_order": 0.64, "charge": -0.99, "hydrogen_bonds_accepted": 1, "angle_from_the_leaving_atom": 117}, {"atoms": "Si2–F8", "group": "F", "length_ang": 1.714, "bond_order": 0.49, "charge": -0.62, "hydrogen_bonds_accepted": 0, "angle_from_the_leaving_atom": 92}]}, {"point": "saddle 2", "what": "Between the two ends of its descents, H21 moves from O10 to O6.", "unstable_mode_per_cm": "542i", "that_mode_mostly_changes": ["O10–H21", "O6–H21"], "free_energy_at_25_C_kJ_per_mol": {"ωB97M-V": 33.6, "PBE0-D3(BJ)": 35.4, "r²SCAN-D4": 24.4, "LC-ωPBE-D3(BJ)": 36.6, "CCSD(T)": 43.9, "ωB97M-V in C-PCM": 43.9}, "energy_without_thermal_terms_by_ωB97M-V_kJ_per_mol": -27.1, "note": "By ωB97M-V, with the thermal terms, it lies under a neighbouring minimum, and so is no barrier from that side.", "centre": "Si2", "centre's_charge": 2.02, "centre's_neighbours": [{"atoms": "Si2–O6", "group": "OH(Si), which leaves", "length_ang": 1.813, "bond_order": 0.47, "charge": -0.91, "hydrogen_bonds_accepted": 0}, {"atoms": "Si2–F1", "group": "F", "length_ang": 1.636, "bond_order": 0.59, "charge": -0.58, "hydrogen_bonds_accepted": 1, "angle_from_the_leaving_atom": 89}, {"atoms": "Si2–F3", "group": "F", "length_ang": 1.628, "bond_order": 0.61, "charge": -0.59, "hydrogen_bonds_accepted": 0, "angle_from_the_leaving_atom": 88}, {"atoms": "Si2–O4", "group": "O(Si)", "length_ang": 1.643, "bond_order": 0.69, "charge": -1.01, "hydrogen_bonds_accepted": 0, "angle_from_the_leaving_atom": 88}, {"atoms": "Si2–F8", "group": "F", "length_ang": 1.681, "bond_order": 0.54, "charge": -0.62, "hydrogen_bonds_accepted": 0, "angle_from_the_leaving_atom": 179}], "other_changing_bonds": [{"atoms": "O6–H21", "length_ang": 1.205, "bond_order": 0.41}, {"atoms": "O10–H21", "length_ang": 1.215, "bond_order": 0.41}]}, {"point": "intermediate 2", "what": "an adduct", "molecules": "Si₃H₇O₂F₃ + 2 H₂O", "free_energy_at_25_C_kJ_per_mol": {"ωB97M-V": 33.6, "PBE0-D3(BJ)": 37.8, "r²SCAN-D4": 28.3, "LC-ωPBE-D3(BJ)": 38.1, "CCSD(T)": 41.4, "ωB97M-V in C-PCM": 40.4}, "energy_without_thermal_terms_by_ωB97M-V_kJ_per_mol": -31.2, "centre": "Si2", "centre's_charge": 2.03, "centre's_neighbours": [{"atoms": "Si2–O6", "group": "OH(Si), which leaves", "length_ang": 1.853, "bond_order": 0.43, "charge": -0.86, "hydrogen_bonds_accepted": 0}, {"atoms": "Si2–F1", "group": "F", "length_ang": 1.629, "bond_order": 0.6, "charge": -0.58, "hydrogen_bonds_accepted": 1, "angle_from_the_leaving_atom": 88}, {"atoms": "Si2–F3", "group": "F", "length_ang": 1.67, "bond_order": 0.55, "charge": -0.62, "hydrogen_bonds_accepted": 0, "angle_from_the_leaving_atom": 180}, {"atoms": "Si2–O4", "group": "O(Si)", "length_ang": 1.637, "bond_order": 0.7, "charge": -1.01, "hydrogen_bonds_accepted": 0, "angle_from_the_leaving_atom": 86}, {"atoms": "Si2–F8", "group": "F", "length_ang": 1.621, "bond_order": 0.61, "charge": -0.59, "hydrogen_bonds_accepted": 0, "angle_from_the_leaving_atom": 88}]}, {"point": "saddle 3", "what": "Between the two ends of its descents, Si2–O6 breaks.", "unstable_mode_per_cm": "152i", "that_mode_mostly_changes": ["Si2–O6"], "free_energy_at_25_C_kJ_per_mol": {"ωB97M-V": 38.7, "PBE0-D3(BJ)": 45.8, "r²SCAN-D4": 36.5, "LC-ωPBE-D3(BJ)": 46.4, "CCSD(T)": 46.3, "ωB97M-V in C-PCM": 45.3}, "energy_without_thermal_terms_by_ωB97M-V_kJ_per_mol": -23.2, "centre": "Si2", "centre's_charge": 2.07, "centre's_neighbours": [{"atoms": "Si2–O6", "group": "OH(Si), which leaves", "length_ang": 2.255, "bond_order": 0.22, "charge": -0.87, "hydrogen_bonds_accepted": 0}, {"atoms": "Si2–F1", "group": "F", "length_ang": 1.624, "bond_order": 0.6, "charge": -0.6, "hydrogen_bonds_accepted": 0, "angle_from_the_leaving_atom": 175}, {"atoms": "Si2–F3", "group": "F", "length_ang": 1.603, "bond_order": 0.63, "charge": -0.57, "hydrogen_bonds_accepted": 0, "angle_from_the_leaving_atom": 80}, {"atoms": "Si2–O4", "group": "O(Si)", "length_ang": 1.601, "bond_order": 0.77, "charge": -1.01, "hydrogen_bonds_accepted": 0, "angle_from_the_leaving_atom": 84}, {"atoms": "Si2–F8", "group": "F", "length_ang": 1.598, "bond_order": 0.64, "charge": -0.57, "hydrogen_bonds_accepted": 0, "angle_from_the_leaving_atom": 80}], "other_imaginary_modes_counted_as_real_per_cm": ["42i"]}, {"point": "the products' complex", "molecules": "Si₂H₅O₂F₃ + SiH₄O + H₂O", "free_energy_at_25_C_kJ_per_mol": {"ωB97M-V": 28.4, "PBE0-D3(BJ)": 34.0, "r²SCAN-D4": 25.6, "LC-ωPBE-D3(BJ)": 32.8, "CCSD(T)": 35.5, "ωB97M-V in C-PCM": 35.4}, "energy_without_thermal_terms_by_ωB97M-V_kJ_per_mol": -35.6, "centre": "Si2", "centre's_charge": 2.04, "centre's_neighbours": [{"atoms": "Si2–O6", "group": "OH(Si), which leaves", "length_ang": 3.681, "bond_order": 0, "charge": -0.87, "hydrogen_bonds_accepted": 1}, {"atoms": "Si2–F1", "group": "F", "length_ang": 1.624, "bond_order": 0.6, "charge": -0.59, "hydrogen_bonds_accepted": 0}, {"atoms": "Si2–F3", "group": "F", "length_ang": 1.674, "bond_order": 0.55, "charge": -0.62, "hydrogen_bonds_accepted": 0}, {"atoms": "Si2–O4", "group": "O(Si)", "length_ang": 1.636, "bond_order": 0.7, "charge": -1.03, "hydrogen_bonds_accepted": 0}, {"atoms": "Si2–F8", "group": "F", "length_ang": 1.625, "bond_order": 0.61, "charge": -0.59, "hydrogen_bonds_accepted": 0}, {"atoms": "Si2–O9", "group": "OH₂", "length_ang": 1.855, "bond_order": 0.43, "charge": -0.71, "hydrogen_bonds_accepted": 0}]}], "barrier": {"at_25_C_kJ_per_mol": {"ωB97M-V": 40.4, "PBE0-D3(BJ)": 46.3, "r²SCAN-D4": 36.5, "LC-ωPBE-D3(BJ)": 46.5, "CCSD(T)": 54.8, "ωB97M-V in C-PCM": 53.8}, "range_over_the_methods_kJ_per_mol": 18.3, "that_range_as_percent_of_ωB97M-V's_barrier": 45, "by_ωB97M-V_it_runs": "from the separate reactants to saddle 1", "its_parts_by_ωB97M-V_kJ_per_mol": {"energy_in_a_vacuum": -15.7, "the_continuum": -7.3, "zero_point_energy": 6.7, "thermal_enthalpy": -3.4, "minus_T_times_entropy": 60.0}, "the_same_rise_by_the_structures'_B3LYP-D4_kJ_per_mol": 53.6}, "rates": [{"celsius": 25, "barrier_by_ωB97M-V_kJ_per_mol": 40.4, "log10_of_the_rate_per_second_with_1_mol_per_L_of_etchant": {"ωB97M-V": 5.7, "PBE0-D3(BJ)": 4.7, "r²SCAN-D4": 6.4, "LC-ωPBE-D3(BJ)": 4.6, "CCSD(T)": 3.2, "ωB97M-V in C-PCM": 3.4}, "log10_of_the_dilute_rate_constant_from_the_separate_reactants_by_ωB97M-V_L_per_mol_s": 5.7}, {"celsius": 80, "barrier_by_ωB97M-V_kJ_per_mol": 51.1, "log10_of_the_rate_per_second_with_1_mol_per_L_of_etchant": {"ωB97M-V": 5.3, "PBE0-D3(BJ)": 4.4, "r²SCAN-D4": 6.0, "LC-ωPBE-D3(BJ)": 4.4, "CCSD(T)": 3.2, "ωB97M-V in C-PCM": 3.3}}], "net_reaction": {"about": "That bond's reaction with the neutral reagent, between separate molecules in the continuum with no explicit water, each at 1 mol/L but for water, which is pure. Against eight measured equilibria, ωB97M-V's net reactions are 28 kJ/mol (109%) too favourable for the four in which HF replaces a borate's OH, and 6 (47%) off on average for the rest. Against the NBS tables (Wagman et al., J. Phys. Chem. Ref. Data 11, Suppl. 2, 1982), ωB97M-V in SMD hydrates a lone HF 14 kJ/mol (43%) too weakly, and a water 4 kJ/mol (16%) too strongly, which by itself makes the side with HF too high.", "smiles": "F + F[Si](F)(O[SiH3])O[SiH3] >> F[Si](F)(F)O[SiH3] + O[SiH3]", "free_energy_at_25_C_kJ_per_mol": {"ωB97M-V": -13.7, "PBE0-D3(BJ)": -11.6, "r²SCAN-D4": -17.3, "LC-ωPBE-D3(BJ)": -9.1, "CCSD(T)": -13.4, "ωB97M-V in C-PCM": -10.6}, "energy_without_thermal_terms_by_ωB97M-V_kJ_per_mol": -11.5}, "other_saddles_or_held_points": {"about": "These are the structures' own B3LYP-D4 energies, with no thermal terms, above the reactants' complex. None is on the paths above.", "list": [{"between": ["intermediate 2", "an adduct"], "is_a_saddle": true, "energy_kJ_per_mol": 31.3, "changing_bonds_ang": ["Si–O 2.99"]}, {"between": ["the products' complex", "an adduct"], "is_a_saddle": true, "energy_kJ_per_mol": 35.0, "changing_bonds_ang": ["Si–O 2.83"]}]}, "starts_in_the_search": 10590, "series": ["Si–OSiH₃, with F or OSiH₃ on the centre, in which what changes is the number of OSiH₃ groups on the centre", "Si(OSiH₃)–OSiH₃, with OH or F on the centre, in which what changes is the number of F groups on the centre", "Si(OSiH₃)F₂–OSiH₃ with each etchant"], "structures_ang": {"the separate cluster": ["F 0.261 2.665 0.626", "Si -0.542 1.388 0.104", "F -1.991 1.951 -0.260", "O 0.155 0.840 -1.214", "Si 0.895 -0.224 -2.245", "O -0.681 0.331 1.283", "Si -0.407 -1.057 2.145", "H 0.279 -0.064 -3.579", "H 0.693 -1.600 -1.737", "H 2.336 0.105 -2.293", "H 0.588 -1.880 1.422", "H 0.105 -0.674 3.479", "H -1.691 -1.781 2.269"], "the reactants' complex": ["F 1.589 0.855 -0.728", "Si 0.674 -0.118 -1.613", "F 1.066 0.276 -3.113", "O 1.092 -1.637 -1.399", "Si 1.191 -3.032 -0.508", "O -0.864 0.239 -1.419", "Si -2.307 0.142 -0.607", "F 0.008 -0.792 1.238", "O 0.116 1.264 2.524", "O 0.374 3.204 0.670", "H 1.728 -4.067 -1.421", "H -0.154 -3.424 -0.039", "H 2.117 -2.834 0.626", "H -2.274 1.027 0.575", "H -3.346 0.608 -1.554", "H -2.573 -1.259 -0.219", "H 0.075 0.058 1.783", "H 0.906 1.302 3.087", "H 0.206 2.017 1.877", "H -0.483 3.428 0.273", "H 0.859 2.743 -0.034"], "saddle 1": ["F -1.522 1.924 -2.045", "Si -0.882 1.104 -0.789", "F 0.645 1.573 -1.013", "O -1.222 -0.405 -1.246", "Si -1.121 -1.973 -0.719", "O -1.675 1.805 0.427", "Si -1.793 1.769 2.081", "F 0.102 0.046 0.911", "O 2.854 -0.253 -1.729", "O 2.367 -0.613 0.776", "H -1.806 -2.140 0.581", "H -1.814 -2.784 -1.746", "H 0.290 -2.410 -0.628", "H -2.853 2.749 2.419", "H -2.202 0.431 2.558", "H -0.526 2.194 2.715", "H 1.293 -0.308 0.861", "H 2.170 0.404 -1.944", "H 2.610 -0.539 -0.215", "H 2.444 -1.550 1.024", "H 2.642 -1.025 -2.279"], "intermediate 1": ["F 1.232 -1.089 -1.304", "Si -0.354 -0.536 -1.185", "F -0.694 -1.273 -2.607", "O -0.525 -1.337 0.289", "Si -1.908 -1.681 1.166", "O 0.172 1.047 -1.131", "Si -0.640 2.494 -1.237", "F -1.994 -0.041 -1.117", "O 1.681 -1.089 1.694", "O 2.314 1.092 0.699", "H -1.450 -2.529 2.291", "H -2.873 -2.431 0.333", "H -2.525 -0.447 1.699", "H -1.534 2.692 -0.073", "H -1.418 2.566 -2.495", "H 0.404 3.545 -1.237", "H 2.342 -1.783 1.513", "H 1.676 1.155 -0.050", "H 0.850 -1.305 1.153", "H 2.045 -0.153 1.305", "H 3.198 1.101 0.295"], "saddle 2": ["F 1.257 -0.694 0.983", "Si 0.302 0.623 0.815", "F -1.023 0.632 1.760", "O 0.609 1.765 -0.326", "Si 1.480 3.164 -0.482", "O -0.655 -0.273 -0.437", "Si -0.859 0.211 -2.036", "F 1.180 1.431 1.999", "O 0.268 -3.293 1.737", "O -1.711 -2.307 0.339", "H 0.981 4.193 0.460", "H 1.288 3.624 -1.876", "H 2.917 2.906 -0.231", "H -1.580 1.497 -2.119", "H 0.436 0.274 -2.744", "H -1.694 -0.862 -2.627", "H -1.010 -2.778 0.897", "H 0.842 -2.508 1.689", "H 0.088 -3.418 2.682", "H -1.924 -2.896 -0.405", "H -1.192 -1.290 -0.078"], "intermediate 2": ["F -0.499 -0.124 1.675", "Si 0.620 0.531 0.689", "F 1.513 1.086 1.986", "O 1.845 -0.359 0.066", "Si 3.428 -0.713 0.410", "O -0.384 -0.079 -0.745", "Si 0.143 -1.178 -1.928", "F 0.282 2.040 0.199", "O -2.711 0.762 -0.882", "O -3.186 1.022 1.745", "H 4.241 0.525 0.392", "H 3.887 -1.639 -0.648", "H 3.528 -1.366 1.736", "H 1.258 -0.602 -2.702", "H -1.046 -1.348 -2.793", "H 0.507 -2.463 -1.302", "H -1.387 0.296 -0.823", "H -2.741 1.638 -1.300", "H -2.990 0.900 0.066", "H -2.384 0.567 2.057", "H -3.924 0.504 2.102"], "saddle 3": ["F -2.159 -2.549 0.836", "Si -1.464 -1.112 0.536", "F -2.805 -0.238 0.482", "O -0.692 -1.433 -0.830", "Si 0.071 -0.774 -2.153", "O -0.591 0.950 0.272", "Si -1.407 2.391 0.056", "F -0.632 -0.997 1.896", "O 2.544 -1.720 1.071", "O 1.861 0.925 1.075", "H 1.401 -0.259 -1.765", "H 0.220 -1.878 -3.126", "H -0.759 0.305 -2.731", "H -0.398 3.452 -0.171", "H -2.287 2.251 -1.123", "H -2.215 2.715 1.255", "H 2.043 -2.225 0.411", "H 2.133 -0.028 1.061", "H 2.303 -2.127 1.918", "H 2.454 1.371 0.451", "H 0.380 0.980 0.581"], "the products' complex": ["F 0.250 1.599 2.187", "Si 1.167 1.130 0.931", "F 2.441 0.753 1.951", "O 0.986 -0.387 0.345", "Si 1.698 -1.865 0.568", "O -2.375 0.294 0.377", "Si -2.337 -1.368 0.168", "F 2.083 2.202 0.123", "O -0.226 1.728 -0.138", "O 0.198 1.655 -2.703", "H 3.135 -1.802 0.208", "H 1.552 -2.304 1.975", "H 1.001 -2.815 -0.327", "H -1.648 -1.575 -1.120", "H -1.597 -2.021 1.273", "H -3.722 -1.892 0.122", "H -2.881 0.665 1.119", "H -0.055 1.699 -1.136", "H -1.087 1.243 0.028", "H 0.523 0.784 -2.982", "H 0.895 2.277 -2.969"]}, "run_times": ["search by a learned potential (OrbMol-v2) plus a model of solvation, 3 runs (8 to 21 atoms): 125 to 1,735 s each on 16 vCPUs (AMD EPYC).", "convergence of saddles, with the descents to their ends, by B3LYP-D4 in C-PCM water, in PySCF, 6 runs (21 atoms): 238 to 685 s each on 8 vCPUs (AMD EPYC, Intel Xeon).", "relaxation of the lowest candidates by B3LYP-D4 in C-PCM water, in PySCF, 5 runs (21 atoms): 286 to 345 s each on 8 vCPUs (AMD EPYC).", "vibrations by B3LYP-D4 in C-PCM water, in PySCF, 9 runs (13 to 21 atoms): 110 to 828 s each on 16 vCPUs (AMD EPYC, Intel Xeon).", "def2-TZVPD single points in PySCF, in four functionals in SMD water, and in ωB97M-V also in C-PCM and a vacuum, 17 runs (2 to 21 atoms): 11 to 598 s each on 4 vCPUs (AMD EPYC, Intel Xeon).", "relaxation of the lowest candidates by B3LYP-D4 in C-PCM water, in PySCF, 5 runs (2 to 13 atoms): 12 to 272 s each on 4 vCPUs (AMD EPYC).", "vibrations by B3LYP-D4 in C-PCM water, in PySCF, 4 runs (2 to 9 atoms): 7 to 130 s each on 4 vCPUs (AMD EPYC).", "search by a learned potential (OrbMol-v2) plus a model of solvation, 3 runs (2 to 9 atoms): 11 to 175 s each on 4 vCPUs (AMD EPYC)."]}